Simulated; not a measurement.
{"formula": "NaCd2Cl5", "space_group": "Cmcm", "property": "relaxed structure and formation energy", "method": {"name": "r²SCAN+rVV10", "program": "dft"}, "notes": ["A learned potential took the relaxation's first steps, and DFT finished it. No distortion of lower symmetry was looked for, except any that an order of spins or orbitals brings, so the crystal may be unstable against one.", "The hull is built from a list of measured and predicted phases of these elements, in the same method. Most of those were relaxed by a learned potential and then loosely by DFT, which in a few left the potential's cell as it was.", "A label such as Cl1 counts that element's sites, in the structure's order.", "The formation energy is relative to bcc Na, hcp Cd and Cl₂ molecules.", "Our list of phases has no other structure of this formula, so none was compared.", "The gap of a halide in r²SCAN+rVV10 is typically 25 to 35% too narrow, by our tests."], "values": {"formation_energy_eV_per_atom": -1.55, "energy_above_hull_meV_per_atom": 60, "cohesive_energy_eV_per_atom": 2.84, "band_gap_eV": 3.36, "gap_is_direct": false, "least_direct_gap_eV": 3.45, "density_g_per_cm3": 3.29, "volume_Å3_per_atom": 26.78, "magnetic_order": "none", "dimensions_of_bonding": 3, "is_polar": false, "nearest_neighbours_Å": {"Cd–Cl": 2.54, "Na–Cl": 2.7}, "neighbours": {"Na": "6 Cl (2 at 2.70, 2 at 2.74 and 2 at 2.88 Å)", "Cd": "6 Cl at 2.54 to 2.73 Å [CdCl₆ octahedron, angles 80 to 100°]", "Cl1": "2 Cd at 2.67 Å and 2 Na at 2.74 Å", "Cl2": "2 Cd at 2.54 and 2.57 Å and 1 Na at 2.70 Å", "Cl3": "3 Cd (2 at 2.68 and 1 at 2.73 Å) and 1 Na at 2.88 Å"}, "shortest_distances_of_other_pairs_Å": {"Cd–Cd": 3.82}, "lowest_mixture_of_other_formulas": [{"formula": "CdCl2", "space_group": "R-3m", "share_of_atoms": 0.688, "formation_energy_eV_per_atom": -1.429, "structure_is_from": "the Materials Project"}, {"formula": "Na6CdCl8", "space_group": "Fm-3m", "share_of_atoms": 0.312, "formation_energy_eV_per_atom": -2.006, "structure_is_from": "the Materials Project"}], "energy_above_that_mixture_meV_per_atom": 60}, "structure": {"cell": {"a": 5.269, "b": 12.614, "c": 12.892}, "sites": [["Na", "4c", 0, 0.2205, 0.25], ["Cd", "8f", 0, 0.1393, 0.5585], ["Cl", "4c", 0, 0.7799, 0.25], ["Cl", "8f", 0, 0.0519, 0.1213], ["Cl", "8f", 0, 0.3242, 0.0512]], "relaxed_in": "r²SCAN+rVV10", "before_relaxation": {"source": "a calculated one from the Alexandria database", "space_group": "Cmcm", "cell": {"a": 5.284, "b": 13.166, "c": 13.131}, "sites": [["Na", "4c", 0, 0.2147, 0.25], ["Cd", "8f", 0, 0.1359, 0.5585], ["Cl", "4c", 0, 0.7863, 0.25], ["Cl", "8f", 0, 0.0504, 0.1197], ["Cl", "8f", 0, 0.3173, 0.053]]}}, "notes_on_the_results": {"notes": ["Through its 6 Cl, Na shares edges with 6 Cd, and corners with 2 Na (Na–Cl–Na 148°) and 2 Cd. Through its 6 Cl, Cd shares edges with 3 Na and 3 Cd, and corners with 1 Na and 3 Cd (Cd–Cl–Cd 135 to 160°).", "No moments survive from a start with parallel spins.", "The band gap is indirect, from a point near k = (0.56, 0, 0) to Γ. The least direct gap lies at Γ. Here k is in the reciprocal axes of the conventional cell."], "on_the_method": {"known_error": "On compounds with a large volume per atom in our tests, it missed measured formation enthalpies by 0.06 eV per atom and volumes by 1.7% on average. Its competing phases and elements may have used any of our builds. Put on one zero, their energies agreed within 0.13 meV per atom in nine of ten, but about one magnetic run in fifty ended in another state."}}, "run_times": {"relaxation_and_ground_state": ["The learned potential PET-MAD, first guess at the structure, which DFT may not use (16 atoms): 11 s on 4 vCPUs (AMD EPYC).", "r²SCAN+rVV10 single point, 2 runs (16 atoms): 10 s (80 k-points) and 15 s (24 k-points, spin-polarised) on 4 vCPUs (AMD EPYC).", "r²SCAN+rVV10 relaxation (16 atoms, 24 k-points, 6 steps): 19 s on 16 vCPUs (Intel Xeon).", "r²SCAN+rVV10 single point with band energies (16 atoms, 24 k-points, bands at 50 k-points): 8 s on 16 vCPUs (Intel Xeon).", "r²SCAN+rVV10 single point with band energies (16 atoms, 24 k-points, bands at 11 k-points): 8 s on 4 vCPUs (AMD EPYC).", "Together these used 10 vCPU-minutes."]}}